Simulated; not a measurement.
{"material": "amorphous Si₂Ta₂O₉ on monolayer MoTe₂", "family": "amorphous insulators on monolayer channels", "design": {"channel": "MoTe2", "host": "Si", "guest": "Ta", "share": 0.5, "nitrogen": 0}, "what": "one cell of amorphous Si₂Ta₂O₉", "formula": "Ta16O72Si16", "method": "Quenched from the melt with the learned potential PET-MAD, which also gave the vibrations, and relaxed with its cell in r²SCAN (our DFT code). The gap with vibrations is from one snapshot, so its difference from the gap at rest is noisy. A gap is at Γ. It passes over one filled level for every 20 anions, and up to as many empty ones that are spread over fewer than ten atoms. The optical permittivity is from r²SCAN in VASP.", "check_against_measurements": {"summary": "This method failed its check, against 20 barriers for holes by photoemission on MoS₂ and WS₂ of one or more layers. A change of insulator was 1.31 eV off (root mean square), where 0.5 was allowed and predicting no change gives 1.28. The values were 1.0 eV off, and the worst, one each of TiO₂ and ZnO, 2.5 eV. Three changes of channel on silica were 0.95 eV off, against 0.57. Six conduction edges by internal photoemission were from 0.4 eV too low to 1.4 eV too high. These figures are from before hydrogen was tethered to the anions in the melt. The channel's gap, which the barrier for electrons subtracts, is unchecked, as are the density, the permittivity and the bonds.", "properties": {}}, "caveats": ["By our own rule, a cell is partly crystallised if its cations' strongest Bragg peak is over half a perfect crystal's. Glassy ones have 0.15 to 0.4 of it, and some lie between.", "The hybrid's gaps of these glasses can miss those of real films by about 2 eV either way. Silica's is 9.9 eV against a measured 8.9 (Afanas'ev and Stesmans, 2000)."], "quench_ps": 13.8, "partly_crystallised": false, "density_g_cm3": 4.81, "optical_permittivity_zz": 3.076, "gap_ev": {"r2scan": 4.114, "hse06": 5.258, "dielectric_dependent_pbe0": 6.761, "dielectric_dependent_pbe0_with_vibrations": 6.472}, "cations": {"Si": {"anions_around": 4.0, "median_bond_angstrom": 1.621}, "Ta": {"anions_around": 5.375, "median_bond_angstrom": 1.926}}, "largest_force_left_ev_angstrom": 0.062, "structure_from_learned_potential": {"lattice_angstrom": [[11.608, 0.0, 0.0], [0.0, 11.608, 0.0], [0.0, 0.0, 11.608]], "sites_fractional": [["O", 0.0131, 0.2151, 0.76], ["O", 0.3329, 0.1428, 0.2677], ["O", 0.5124, 0.7695, 0.298], ["O", 0.3377, 0.1685, 0.675], ["O", 0.6855, 0.6278, 0.2581], ["O", 0.3275, 0.6883, 0.1014], ["O", 0.6862, 0.3888, 0.1228], ["O", 0.6014, 0.5767, 0.781], ["Ta", 0.3624, 0.0702, 0.5461], ["O", 0.3969, 0.6013, 0.8876], ["Ta", 0.2073, 0.23, 0.3272], ["O", 0.9305, 0.7697, 0.9482], ["O", 0.0665, 0.1565, 0.3631], ["Ta", 0.4926, 0.1245, 0.3003], ["Ta", 0.22, 0.787, 0.5477], ["O", 0.1868, 0.2979, 0.9429], ["Si", 0.8414, 0.8493, 0.8677], ["O", 0.3128, 0.5701, 0.2929], ["O", 0.1981, 0.7947, 0.8882], ["O", 0.2594, 0.9474, 0.5569], ["Si", 0.9901, 0.1156, 0.4734], ["Si", 0.9866, 0.9098, 0.6472], ["Ta", 0.0277, 0.6869, 0.0452], ["O", 0.6888, 0.2507, 0.5346], ["O", 0.2148, 0.3864, 0.3752], ["O", 0.8942, 0.6884, 0.3591], ["Si", 0.2663, 0.8108, 0.1356], ["O", 0.0225, 0.03, 0.5811], ["O", 0.2849, 0.4647, 0.082], ["O", 0.5393, 0.7855, 0.7505], ["Si", 0.2101, 0.5262, 0.3753], ["O", 0.9017, 0.4674, 0.3685], ["O", 0.8875, 0.8565, 0.5562], ["O", 0.4395, 0.9728, 0.3952], ["O", 0.8684, 0.3733, 0.6798], ["O", 0.1527, 0.0255, 0.9012], ["Si", 0.4069, 0.8411, 0.3561], ["O", 0.4932, 0.0111, 0.6406], ["O", 0.421, 0.4174, 0.7833], ["Si", 0.3472, 0.5627, 0.1581], ["O", 0.5077, 0.3962, 0.5541], ["O", 0.7695, 0.9971, 0.1935], ["O", 0.4835, 0.5266, 0.164], ["Ta", 0.8937, 0.4606, 0.5404], ["Ta", 0.8114, 0.737, 0.4932], ["Si", 0.9567, 0.578, 0.3001], ["Si", 0.2483, 0.9245, 0.9111], ["O", 0.2913, 0.9126, 0.0447], ["O", 0.543, 0.9334, 0.9558], ["O", 0.2547, 0.1713, 0.4706], ["Ta", 0.2508, 0.6484, 0.8285], ["O", 0.1974, 0.2775, 0.1648], ["Ta", 0.5548, 0.2879, 0.0502], ["Ta", 0.5146, 0.937, 0.7953], ["O", 0.6287, 0.1515, 0.0187], ["O", 0.9777, 0.1705, 0.0037], ["O", 0.6614, 0.1434, 0.3306], ["O", 0.0921, 0.825, 0.6619], ["O", 0.5385, 0.0142, 0.1881], ["O", 0.5581, 0.4268, 0.9496], ["O", 0.7271, 0.472, 0.53], ["O", 0.8059, 0.1473, 0.6966], ["Ta", 0.6598, 0.9769, 0.0685], ["Si", 0.6344, 0.3722, 0.5021], ["O", 0.8916, 0.0492, 0.4012], ["O", 0.6554, 0.0147, 0.7734], ["O", 0.5156, 0.2665, 0.2059], ["O", 0.9462, 0.5976, 0.1581], ["O", 0.0936, 0.5695, 0.3159], ["Si", 0.1816, 0.4783, 0.6114], ["O", 0.1175, 0.599, 0.9545], ["O", 0.3052, 0.8511, 0.2602], ["O", 0.3665, 0.7691, 0.4656], ["O", 0.9468, 0.2327, 0.5373], ["O", 0.756, 0.7531, 0.8089], ["O", 0.3927, 0.2729, 0.0205], ["O", 0.5519, 0.2261, 0.7112], ["Ta", 0.6532, 0.1155, 0.6375], ["O", 0.6867, 0.7072, 0.5979], ["O", 0.4763, 0.1687, 0.4637], ["Si", 0.6437, 0.7643, 0.2559], ["O", 0.2713, 0.3757, 0.613], ["Ta", 0.4185, 0.313, 0.6631], ["O", 0.9159, 0.9173, 0.7692], ["O", 0.6861, 0.0093, 0.5145], ["O", 0.2966, 0.7125, 0.6949], ["O", 0.3516, 0.954, 0.8239], ["O", 0.6142, 0.3977, 0.3639], ["Ta", 0.6212, 0.4809, 0.2308], ["Si", 0.6491, 0.7006, 0.7342], ["Ta", 0.7452, 0.0134, 0.3567], ["Si", 0.5006, 0.5084, 0.8534], ["O", 0.6579, 0.8161, 0.1302], ["Si", 0.2663, 0.3265, 0.0549], ["O", 0.2241, 0.5726, 0.5096], ["O", 0.1222, 0.7763, 0.4341], ["O", 0.719, 0.829, 0.3628], ["O", 0.1259, 0.7814, 0.1298], ["O", 0.0561, 0.4438, 0.5641], ["Si", 0.9056, 0.2392, 0.6747], ["O", 0.8958, 0.617, 0.5723], ["Ta", 0.0844, 0.1758, 0.9011], ["O", 0.171, 0.5349, 0.739], ["O", 0.779, 0.9336, 0.9581]]}, "structure_after_r2scan": {"lattice_angstrom": [[12.334, 0.162, 0.262], [0.162, 10.99, 0.107], [0.262, 0.107, 11.462]], "sites_fractional": [["O", 0.0255, 0.2197, 0.7578], ["O", 0.3327, 0.1766, 0.2789], ["O", 0.5015, 0.7806, 0.3272], ["O", 0.3523, 0.2085, 0.6755], ["O", 0.649, 0.6071, 0.2807], ["O", 0.3312, 0.6947, 0.0981], ["O", 0.653, 0.4048, 0.0839], ["O", 0.6115, 0.5697, 0.8165], ["Ta", 0.3468, 0.084, 0.5696], ["O", 0.3917, 0.5814, 0.8799], ["Ta", 0.1925, 0.2342, 0.3345], ["O", 0.9387, 0.7767, 0.9512], ["O", 0.0634, 0.1425, 0.3628], ["Ta", 0.4773, 0.1288, 0.3085], ["Ta", 0.1976, 0.8129, 0.5573], ["O", 0.2046, 0.3023, 0.9428], ["Si", 0.8383, 0.84, 0.8779], ["O", 0.3003, 0.5878, 0.2969], ["O", 0.1864, 0.7868, 0.9105], ["O", 0.2401, 0.9678, 0.6112], ["Si", 0.9738, 0.1067, 0.4629], ["Si", 0.9557, 0.8835, 0.6352], ["Ta", 0.0514, 0.6957, 0.0307], ["O", 0.7325, 0.2624, 0.5341], ["O", 0.1876, 0.4034, 0.3637], ["O", 0.8726, 0.6638, 0.335], ["Si", 0.2619, 0.8153, 0.1451], ["O", 0.9894, 0.0123, 0.5717], ["O", 0.2808, 0.4624, 0.097], ["O", 0.5618, 0.7855, 0.7522], ["Si", 0.1937, 0.551, 0.3721], ["O", 0.9548, 0.4433, 0.3558], ["O", 0.8711, 0.8272, 0.5424], ["O", 0.4128, 0.9894, 0.4087], ["O", 0.8838, 0.3854, 0.6794], ["O", 0.1614, 0.0296, 0.8864], ["Si", 0.3899, 0.8478, 0.3707], ["O", 0.4648, 0.9946, 0.6445], ["O", 0.4603, 0.4603, 0.7033], ["Si", 0.3467, 0.5636, 0.1641], ["O", 0.5623, 0.4124, 0.4857], ["O", 0.7399, 0.9977, 0.2073], ["O", 0.4705, 0.5191, 0.1748], ["Ta", 0.9404, 0.4401, 0.5284], ["Ta", 0.8077, 0.687, 0.4904], ["Si", 0.9697, 0.5742, 0.2852], ["Si", 0.2446, 0.92, 0.9194], ["O", 0.2744, 0.929, 0.0551], ["O", 0.5405, 0.9236, 0.9621], ["O", 0.2368, 0.1732, 0.4793], ["Ta", 0.2506, 0.6303, 0.832], ["O", 0.1815, 0.2631, 0.1655], ["Ta", 0.537, 0.2833, 0.0443], ["Ta", 0.5064, 0.9363, 0.7946], ["O", 0.6196, 0.1466, 0.0173], ["O", 0.9996, 0.1801, 0.0083], ["O", 0.6252, 0.1154, 0.3668], ["O", 0.0605, 0.7985, 0.6577], ["O", 0.5205, 0.0266, 0.188], ["O", 0.5207, 0.3819, 0.9094], ["O", 0.775, 0.4929, 0.4937], ["O", 0.8196, 0.1579, 0.7252], ["Ta", 0.6433, 0.965, 0.0701], ["Si", 0.6921, 0.3822, 0.4661], ["O", 0.8708, 0.0678, 0.3912], ["O", 0.6265, 0.0405, 0.7818], ["O", 0.5252, 0.2875, 0.2225], ["O", 0.9769, 0.5924, 0.142], ["O", 0.0878, 0.6158, 0.3221], ["Si", 0.2028, 0.4754, 0.5998], ["O", 0.1213, 0.5801, 0.9413], ["O", 0.3063, 0.8569, 0.2658], ["O", 0.3415, 0.7789, 0.483], ["O", 0.9502, 0.2327, 0.5399], ["O", 0.7603, 0.7335, 0.8354], ["O", 0.3847, 0.2545, 0.0517], ["O", 0.564, 0.2438, 0.6729], ["Ta", 0.6851, 0.1346, 0.6519], ["O", 0.7069, 0.6759, 0.6219], ["O", 0.4487, 0.2028, 0.4726], ["Si", 0.6232, 0.7524, 0.2794], ["O", 0.3118, 0.4069, 0.5537], ["Ta", 0.4518, 0.3323, 0.5939], ["O", 0.8898, 0.9055, 0.7602], ["O", 0.7026, 0.0087, 0.5475], ["O", 0.275, 0.7218, 0.7052], ["O", 0.3547, 0.9272, 0.8412], ["O", 0.7077, 0.3676, 0.3248], ["Ta", 0.6065, 0.4485, 0.2298], ["Si", 0.6639, 0.6894, 0.7566], ["Ta", 0.7358, 0.0004, 0.3699], ["Si", 0.4974, 0.5006, 0.8279], ["O", 0.6388, 0.8075, 0.1492], ["Si", 0.2628, 0.3191, 0.0662], ["O", 0.1972, 0.5969, 0.5094], ["O", 0.1299, 0.8516, 0.4309], ["O", 0.7041, 0.8146, 0.3774], ["O", 0.1334, 0.7768, 0.1401], ["O", 0.086, 0.417, 0.5733], ["Si", 0.9185, 0.2423, 0.6852], ["O", 0.9355, 0.6064, 0.5517], ["Ta", 0.0987, 0.1882, 0.899], ["O", 0.2024, 0.5025, 0.7373], ["O", 0.7681, 0.9283, 0.9655]]}, "run_times": ["r²SCAN and HSE06 on the channel in our DFT code, 2 runs (3 to 12 atoms): 17 to 235 s each on 16 vCPUs (AMD EPYC, Intel Xeon).", "melt, quench and vibrations of the glass with PET-MAD, 6 runs (104 atoms): 1,718 to 2,191 s each on 4 vCPUs (AMD EPYC).", "r²SCAN relaxation of the glass in our DFT code, 6 runs (104 atoms): 182 to 539 s each on 16 vCPUs (AMD EPYC, Intel Xeon).", "levels of the glass in our DFT code, once with HSE06 and twice with dielectric-dependent PBE0, 6 runs (104 atoms): 229 to 577 s each on 16 vCPUs (AMD EPYC, Intel Xeon).", "melt and quench of the film with PET-MAD, 16 runs (155 atoms): 921 to 2,681 s each on 4 vCPUs (AMD EPYC, Intel Xeon).", "relaxation of the sheet on the film with PET-MAD and D3, 16 runs (191 atoms): 321 to 770 s each on 4 vCPUs (AMD EPYC, Intel Xeon).", "r²SCAN+rVV10 relaxation of the stack in our DFT code, 16 runs (191 atoms): 99 to 500 s each on 16 vCPUs (AMD EPYC, Intel Xeon)."]}